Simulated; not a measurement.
{"formula": "LaY4Al5", "space_group": "P4/mmm", "property": "plasma frequency and Fermi velocity", "method": {"name": "r²SCAN", "program": "The DFT code and BoltzTraP2 26.3.1", "known_error": "In our tests on 28 metals, its plasma frequencies missed the measured ones by 13% in the median and were mostly too high, most of all in the magnets Fe and FeSn, at 1.7 and 2.6 times the measured."}, "notes": ["BoltzTraP2 interpolated the bands from 546 irreducible k-points. The sums over the Fermi surface are at 300 K, without spin–orbit coupling. The plasma frequency is Drude's, unscreened. All electrons are taken to have one mean free path λ, which isn't calculated. Correlations that make electrons heavier are left out."], "structure": {"cell": {"a": 3.651, "c": 18.152}, "sites": [["La", "1a", 0, 0, 0], ["Y", "2g", 0, 0, 0.2078], ["Y", "2g", 0, 0, 0.4027], ["Al", "1d", 0.5, 0.5, 0.5], ["Al", "2h", 0.5, 0.5, 0.1133], ["Al", "2h", 0.5, 0.5, 0.3051]], "relaxed_in": "r²SCAN", "starting_structure": "a calculated one from the Alexandria database"}, "values": {"plasma_frequency_eV": 3.1, "rms_fermi_velocity_1e5_m_per_s": 5.02, "resistivity_times_mean_free_path_1e-16_ohm_m2": 27.6, "lowest_plasma_frequency_eV": 2.28, "highest_plasma_frequency_eV": 3.43, "resistivity_times_mean_free_path_along_best_axis_1e-16_ohm_m2": 22.9, "resistivity_times_mean_free_path_along_worst_axis_1e-16_ohm_m2": 47.1}, "ground_state": {"method": "r²SCAN", "program": "dft", "energy_above_hull_meV_per_atom": 49, "magnetic_order": "none"}, "notes_on_the_results": {"notes": ["The plasma frequency is 3.43 eV in the ab plane and 2.28 along c, with a root mean square of 3.10. On their own k-mesh, these sums have 0.35 states per eV and atom at the Fermi level.", "The resistivity times λ is 22.9 × 10⁻¹⁶ Ω m² in the ab plane and 47.1 along c, with a harmonic mean of 27.6."]}, "run_times": {"this_property": ["r²SCAN single point with band energies (10 atoms, 256 k-points, bands at 45 k-points): 21 s on 4 vCPUs (AMD EPYC).", "r²SCAN single point with band energies, 6 runs (10 atoms, 256 k-points): from 7 s (bands at 108 k-points) to 18 s (bands at 320 k-points) on 16 vCPUs (AMD EPYC), summing to 78 s.", "BoltzTraP2, band interpolation and Boltzmann transport, 4 runs (10 atoms, 7 bands): from 4 s (45 irreducible k-points) to 5 s (546 irreducible k-points) on 4 vCPUs (AMD EPYC), summing to 17 s.", "Together these used 23 vCPU-minutes."]}}